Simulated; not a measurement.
{"molecule": "TiCp(OH)", "what": "The cross section and rate for the ionisation of (cyclopentadienyl)(hydroxo)titanium by electrons, with its polarisability, in the gas", "formula": "C5H6OTi", "ligands": {"Cp": "cyclopentadienyl", "OH": "hydroxo"}, "about": "Each species is calculated as one molecule in vacuum, in its lowest form found. Molecules are chosen to fill series, and some have never been made.", "series": ["The ions of MCp(OH), in the gas", "The ions of Ti(OH)X, in the gas", "The ions of TiCpX, in the gas", "The ions of TiCp₂₋ₙ(OH)ₙ, in the gas", "The ions of TiCp(OH)ₙ, in the gas"], "method": {"structure": "The lowest form found of the neutral, a triplet, from starts that the learned potential OrbMol-v2 proposed. It was relaxed in ωB97X-D3(BJ), in PySCF.", "cross_section": "The binary-encounter-Bethe (BEB) model of Kim and Rudd (Phys. Rev. A 50, 3954), a formula with no fitted constant, on the binding and kinetic energies of Hartree–Fock orbitals from PySCF 2.15.1. Those are in def2-TZVP. The level with the largest share (99%) of the orbital that ωB97X-D3(BJ)'s ion lacks is moved to ωB97M-V's vertical ionisation energy, as is any that lies above that, and the others keep Hartree–Fock's energies, which are often too deep. The rates depend strongly on those levels, so they're rougher than the peak. It's the total over all the ions that a collision gives, but leaves out excitation followed by autoionisation. Orbitals of like energies are listed together. Atoms beyond Ne have that basis uncontracted, and SBKJC core potentials, after Huo and Kim (Chem. Phys. Lett. 319, 576). Ionisation from those cores is left out.", "on_G₀W₀'s_levels": "The same sum, on ωB97X-D3(BJ)'s orbitals in that basis, with their binding energies from PySCF's G₀W₀ (density-fitted, by analytic continuation), and with no level moved. Each estimates a band of the photoelectron spectrum, without spin–orbit coupling, though beyond about 20 eV a real band often breaks up into satellites. Levels that DFT puts deeper than 40 eV only keep DFT's energies, and are marked so. A level's make-up is Löwdin's, in the free atoms' orbitals. Each spin has levels of its own, which only roughly stand for the ion's multiplets.", "dipole_and_polarisability": "ωB97M-V without its VV10 term, in PySCF, with all electrons in x2c-TZVPPall and diffuse functions. The polarisability is the electronic part alone, from the dipole in small static fields."}, "checks_against_measurements": ["On 1 measured peak cross section of a transition metal's compound, BEB on Hartree–Fock's levels is off by 0.30 Å² (2.0%), but that is too few to judge. BEB on G₀W₀'s levels is off by 9.7%.", "The rates, and the cross sections away from the peak, aren't checked.", "On 23 measured first photoelectron bands of transition metals' compounds (mostly closed shells), G₀W₀ is off by a mean of 0.25 eV (2.6%) and at most 0.7 eV, which passes the limit of 5% that was set beforehand. Their deeper levels aren't checked.", "On 16 measured polarisabilities (of hydrides, halides, three metallocenes and OsO4), ωB97M-V is off by a mean of 0.31 Å³ (3.6%), which passes the limit of 6% that was set beforehand, as do its trends. It had no case like this one, so this counts as unchecked."], "vertical_ionisation_energy_eV": {"ωB97M-V": 6.18, "PBE0-D3(BJ)": 6.18, "r²SCAN-D4": 6.21, "B2GP-PLYP-D3(BJ)": 6.15, "CCSD(T)": 6.24}, "Hartree–Fock_orbitals_[binding_eV,kinetic_eV,electrons]": [[7.8, 70.4, 1, "moved to the ionisation energy"], [9.1, 30.2, 4], [10.5, 99.9, 1], [12.3, 55.3, 2], [12.5, 57.1, 2], [14.4, 36.6, 4], [14.5, 27.4, 2], [15.1, 34.2, 4], [17.3, 54.8, 2], [19.3, 26.2, 2], [20.2, 35.6, 4], [26.2, 41.3, 4], [31.9, 39.5, 2], [33.7, 74.0, 2], [46.2, 64.6, 3], [50.0, 64.8, 3], [76.5, 36.8, 1], [79.6, 36.8, 1], [305.7, 435.9, 10], [557.7, 794.4, 2]], "BEB_cross_section_Å²": {"8 eV": 0.208, "10 eV": 0.732, "12 eV": 1.65, "15 eV": 3.23, "20 eV": 6.48, "30 eV": 11.3, "50 eV": 15.3, "70 eV": 16.3, "100 eV": 16.0, "200 eV": 12.9, "500 eV": 7.74, "1000 eV": 4.73}, "its_peak": {"eV": 76, "Å²": 16.3}, "BEB_rate_coefficient_for_Maxwellian_electrons_m³_per_s": {"kT = 2 eV": {"value": 9.8e-16, "with_the_methods'_highest_and_lowest_ionisation_energies": [9.6e-16, 9.9e-16]}, "kT = 3 eV": {"value": 5.3e-15, "with_the_methods'_highest_and_lowest_ionisation_energies": [5.3e-15, 5.4e-15]}, "kT = 5 eV": {"value": 2.7e-14, "with_the_methods'_highest_and_lowest_ionisation_energies": [2.7e-14, 2.7e-14]}, "kT = 10 eV": {"value": 1.2e-13, "with_the_methods'_highest_and_lowest_ionisation_energies": [1.2e-13, 1.2e-13]}}, "on_G₀W₀'s_levels": {"G₀W₀_levels_[binding_eV,kinetic_eV,electrons,make-up]": [[6.1, 68.4, 1, "64% Ti 3d, 29% Ti 4s"], [7.1, 96.9, 1, "92% Ti 3d"], [9.1, 33.6, 4, "88% C 2p"], [11.1, 57.5, 4, "88% O 2p"], [13.2, 37.1, 4, "78% C 2p"], [13.4, 31.9, 2, "80% C 2p"], [13.7, 34.2, 4, "73% C 2p, 22% H 1s"], [15.8, 55.9, 2, "64% O 2p"], [17.6, 26.6, 2, "56% C 2p, 30% H 1s"], [18.1, 36.5, 4, "48% C 2p, 25% C 2s"], [22.6, 42.1, 4, "55% C 2s, 29% C 2p"], [27.0, 40.7, 2, "62% C 2s, 23% C 2p"], [29.1, 74.2, 2, "72% O 2s"], [41.5, 64.2, 3, "98% Ti 3p", "DFT's"], [43.2, 64.5, 3, "98% Ti 3p", "DFT's"], [66.8, 36.5, 1, "97% Ti 3s", "DFT's"], [68.3, 36.7, 1, "97% Ti 3s", "DFT's"], [279.7, 435.4, 10, "99% C 1s", "DFT's"], [521.8, 793.8, 2, "100% O 1s", "DFT's"]], "BEB_cross_section_Å²": {"8 eV": 0.274, "10 eV": 0.928, "12 eV": 2.02, "15 eV": 4.14, "20 eV": 7.95, "30 eV": 13.3, "50 eV": 17.7, "70 eV": 18.6, "100 eV": 18.2, "200 eV": 14.6, "500 eV": 8.67, "1000 eV": 5.28}, "its_peak": {"eV": 74, "Å²": 18.7}, "BEB_rate_coefficient_for_Maxwellian_electrons_m³_per_s": {"kT = 2 eV": 1.2e-15, "kT = 3 eV": 6.6e-15, "kT = 5 eV": 3.3e-14, "kT = 10 eV": 1.4e-13}, "agreement": "Its first level, at 6.14 eV, is 1% below ωB97M-V's vertical ionisation energy. Its peak is 14% above that on Hartree–Fock's levels, and its rate at kT = 3 eV is 24% above theirs."}, "in_ωB97M-V": {"dipole_moment_D": 0.17, "mean_polarisability_Å³": 13.7}, "atoms_in_ωB97X-D3(BJ)_Å": "Ti 0.000 0.000 0.000; C -0.132 0.340 -2.362; C -0.502 1.560 -1.747; C 0.612 2.041 -1.012; C 1.678 1.113 -1.175; C 1.214 0.059 -2.011; H -0.775 -0.281 -2.988; H -1.479 2.040 -1.815; H 0.647 2.965 -0.434; H 2.682 1.208 -0.759; H 1.795 -0.804 -2.340; O -0.490 -0.926 1.512; H -0.722 -1.406 2.305", "run_times": ["ωB97X-D3(BJ) relaxations of a neutral species, with its vibrations, and its single points in four functionals and with spin–orbit coupling, and its ions at that structure, its Hartree–Fock orbitals and its dipole in small fields, in PySCF (13 atoms): 1,550 s on 8 vCPUs (AMD EPYC).", "ωB97X-D3(BJ) single points of a neutral and its cation, with the neutral's Hartree–Fock orbitals and G0W0 levels, in PySCF (13 atoms): 215 s on 4 vCPUs (Intel Xeon)."]}